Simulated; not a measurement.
{"formula": "CaLa8Co4", "space_group": "C2/m", "property": "plasma frequency and Fermi velocity", "method": {"name": "r²SCAN", "program": "The DFT code and BoltzTraP2 26.3.1", "known_error": "In our tests on 28 metals, its plasma frequencies missed the measured ones by 13% in the median and were mostly too high, most of all in the magnets Fe and FeSn, at 1.7 and 2.6 times the measured."}, "notes": ["BoltzTraP2 interpolated the bands from 1037 irreducible k-points. The sums over the Fermi surface are at 300 K, without spin–orbit coupling. The plasma frequency is Drude's, unscreened. All electrons are taken to have one mean free path λ, which isn't calculated. Correlations that make electrons heavier are left out.", "The remaining notes are on the crystal's structure and ground state.", "r²SCAN puts the magnetic metals Cr, Fe and Co too low in energy beside many of their compounds, so one that has been made can seem unstable, most of all where that element is among its competing phases."], "structure": {"cell": {"a": 20.121, "b": 4.048, "c": 13.932, "beta": 132.91}, "sites": [["Ca", "2a", 0, 0, 0], ["La", "4i", 0.0507, 0, 0.7358], ["La", "4i", 0.2875, 0, 0.9265], ["La", "4i", 0.3462, 0, 0.6498], ["La", "4i", 0.353, 0, 0.4037], ["Co", "4i", 0.1444, 0, 0.4715], ["Co", "4i", 0.3365, 0, 0.1828]], "relaxed_in": "r²SCAN", "starting_structure": "a calculated one from the Alexandria database"}, "values": {"plasma_frequency_eV": 2.1, "rms_fermi_velocity_1e5_m_per_s": 2.66, "resistivity_times_mean_free_path_1e-16_ohm_m2": 31.7, "lowest_plasma_frequency_eV": 1.69, "highest_plasma_frequency_eV": 2.49, "resistivity_times_mean_free_path_along_best_axis_1e-16_ohm_m2": 23.2, "resistivity_times_mean_free_path_along_worst_axis_1e-16_ohm_m2": 44.6}, "ground_state": {"method": "r²SCAN", "program": "dft", "energy_above_hull_meV_per_atom": 82, "magnetic_order": "none"}, "notes_on_the_results": {"notes": ["The plasma frequency is 2.49 eV along b, 2.06 at 18° from c and 1.69 at 18° from the normal to the bc plane, with a root mean square of 2.10. On their own k-mesh, these sums have 0.77 states per eV and atom at the Fermi level.", "The resistivity times λ is 23.2 × 10⁻¹⁶ Ω m² along b, 34.2 at 19° from c and 44.6 at 19° from the normal to the bc plane, with a harmonic mean of 31.7."]}, "run_times": {"this_property": ["r²SCAN single point with band energies, 7 runs (13 atoms, 120 k-points): from 22 s (bands at 60 k-points) to 87 s (bands at 1,037 k-points) on 16 vCPUs (AMD EPYC), summing to 5.5 min.", "BoltzTraP2, band interpolation and Boltzmann transport, 4 runs (13 atoms, 10 bands): from 2 s (60 irreducible k-points) to 7 s (1,037 irreducible k-points) on 4 vCPUs (AMD EPYC), summing to 13 s.", "Together these used 89 vCPU-minutes."]}}